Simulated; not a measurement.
{"formula": "Sc5CSe5", "space_group": "C2/m", "property": "plasma frequency and Fermi velocity", "method": {"name": "r²SCAN", "program": "The DFT code and BoltzTraP2 26.3.1", "known_error": "In our tests on 28 metals, its plasma frequencies missed the measured ones by 13% in the median and were mostly too high, most of all in the magnets Fe and FeSn, at 1.7 and 2.6 times the measured."}, "notes": ["BoltzTraP2 interpolated the bands from 262 irreducible k-points. The sums over the Fermi surface are at 300 K, without spin–orbit coupling. The plasma frequency is Drude's, unscreened. All electrons are taken to have one mean free path λ, which isn't calculated. Correlations that make electrons heavier are left out."], "structure": {"cell": {"a": 11.896, "b": 5.328, "c": 7.455, "beta": 108.79}, "sites": [["Sc", "2a", 0, 0, 0], ["Sc", "4i", 0.354, 0, 0.1507], ["Sc", "4i", 0.3544, 0, 0.7036], ["C", "2b", 0, 0.5, 0], ["Se", "2d", 0, 0.5, 0.5], ["Se", "4i", 0.1655, 0, 0.8276], ["Se", "4i", 0.1758, 0, 0.3316]], "relaxed_in": "r²SCAN", "starting_structure": "a calculated one from the Alexandria database"}, "values": {"plasma_frequency_eV": 2.55, "rms_fermi_velocity_1e5_m_per_s": 4.45, "resistivity_times_mean_free_path_1e-16_ohm_m2": 34.8, "lowest_plasma_frequency_eV": 2.2, "highest_plasma_frequency_eV": 3.01, "resistivity_times_mean_free_path_along_best_axis_1e-16_ohm_m2": 26.9, "resistivity_times_mean_free_path_along_worst_axis_1e-16_ohm_m2": 42.7}, "ground_state": {"method": "r²SCAN", "program": "dft", "energy_above_hull_meV_per_atom": 43, "magnetic_order": "none"}, "notes_on_the_results": {"notes": ["The plasma frequency is 3.01 eV along b, 2.36 at 14° from [10−1] and 2.20 at 13° from [101], with a root mean square of 2.55. On their own k-mesh, these sums have 0.25 states per eV and atom at the Fermi level.", "The resistivity times λ is 26.9 × 10⁻¹⁶ Ω m² along b, 39.1 at 3° from [10−1] and 42.7 at 24° from [101], with a harmonic mean of 34.8.", "The remaining notes are on the crystal's structure and ground state.", "The ground state's Fermi level lies about 0.7 eV above a gap of about 0.5 eV, with 1 electron between them for every 11 atoms."]}, "run_times": {"this_property": ["r²SCAN single point with band energies, 3 runs (11 atoms, 240 k-points): from 13 s (bands at 112 k-points) to 21 s (bands at 262 k-points) on 16 vCPUs (AMD EPYC), summing to 53 s.", "BoltzTraP2, band interpolation and Boltzmann transport, 2 runs (11 atoms, 4 bands): 2 s (262 irreducible k-points) and 3 s (112 irreducible k-points) on 4 vCPUs (AMD EPYC).", "Together these used 14 vCPU-minutes."]}}